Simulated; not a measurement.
{"material": "Ag(001) on Sn-ended Zr₂SnC(0001) (211 MAX structure)", "family": "metal films on conducting carbides and nitrides", "design": {"metal": "Ag(001)", "substrate": "Zr2SnC(0001):Sn"}, "interface": "Ag(001) on Sn-ended Zr₂SnC(0001) (211 MAX structure)", "metal_structure": "fcc", "model": "A clean film on a clean face, at 0 K. It is strained to a common cell with at least six of its atoms to a layer, and never to a smaller one or a multiple of that, even where the two lattices match, so it usually meets the face at many different sites. The work of adhesion is the work to part them, or twice the metal's surface energy if that is less. The contact angle follows from it by the Young–Dupré equation.", "method": "r²SCAN+rVV10 with PAW at 450 eV, in the DFT code. The learned potential PET-MAD searched for the face's reconstruction and the film's placing, and DFT relaxed the lowest that it found, with the ceramic's lower half held and the film's outer layers rigid. There is no dipole correction. Each material's crystal and surface energy, and an insulator's band edges, were calculated once beforehand, and aren't among this design's timed runs.", "check_against_measurements": {"summary": "The work of adhesion was compared with published wetting, mostly read at second hand (Samsonov 1980, Xiao 1996, Nicholas 1998, Frage 2002, and others). Nearly all is of liquid drops, whose works were divided by 0.78, the median ratio of the liquids' measured tensions to the calculated surface energies. Only six pairs on these crystals were scored, too few for a verdict. Changes between Ag, Cu, Co and Ni on TiN were 0.89 J/m² off, against 1.68 for predicting none. The one change of substrate was 2.7 J/m² off, against a single doubtful angle for Co on ZrN, so the least change is supported only for a change of metal. On TiN and TiC, Ag, Cu, Co and Sn came out 0.5 to 1.2 J/m² too high. Pairs that reacted in the laboratory or were disputed were left out, though some are allowed here, such as Co on TiC. The angle was not scored, and the height is unchecked. Those six are all on the rock salt structure. Two that were found later, Cu on Mo₂C and Ag on Ti₂SnC, were missed by 0.1 and 0.2 J/m². The second was calculated to wet fully, so its value is just twice silver's surface energy. The other structures are unchecked, as are films of Sb, Bi and compounds.", "properties": {"work of adhesion": {"bar": "missed, with an error in a change of 1.30 J/m² where at most 0.45 was allowed, on 4 independent changes where 8 were needed", "least_change_taken_as_resolved": "1.5 J/m²"}}}, "warnings": ["This face's ending names its highest atoms, or an ionic crystal's highest cation, which needn't make up its whole outer plane."], "work_of_adhesion_J_per_m2": 2.15, "work_to_part_J_per_m2": 2.15, "work_to_part_before_sides_relax_J_per_m2": 2.23, "work_to_part_by_PET_MAD_J_per_m2": 1.66, "given_back_as_sides_relax_J_per_m2": {"film": 0.02, "ceramic": 0.06}, "contact_angle_degrees": 49, "metal_surface_energy_J_per_m2": 1.29, "ceramic_surface_energy_mean_of_both_faces_J_per_m2": 2.14, "first_layer_above_highest_ceramic_atom_angstrom": 2.32, "first_layer_to_nearest_ceramic_atom": {"Ag–Sn": {"least_angstrom": 2.78, "mean_angstrom": 2.84, "film_atoms": 6, "film_atoms_near_the_least": 6, "near_means_within_angstrom": 0.35}, "Ag–Zr": {"least_angstrom": 4.73, "mean_angstrom": 4.91, "film_atoms": 6, "film_atoms_near_the_least": 5, "near_means_within_angstrom": 0.35}, "Ag–C": {"least_angstrom": 6.14, "mean_angstrom": 6.17, "film_atoms": 6, "film_atoms_near_the_least": 6, "near_means_within_angstrom": 0.35}}, "in_the_top_angstrom_of_a_cell_of_the_bare_face": "1 Sn", "area_angstrom2": 49.0, "film_principal_strains": [0.0114, -0.0268], "angle_as_laid_between_film_shortest_in_plane_bond_and_face_shortest_repeat_degrees": 0.0, "k_mesh": [5, 3, 1], "crystals": ["Zr₂SnC is indexed in P63/mmc, with a = 3.366 Å, c = 14.620 Å, as DFT relaxed it. It started from the Materials Project's entry mp-4613, which PET-MAD relaxed first."], "structure_relaxed_by_PET_MAD": {"cell_angstrom": [[5.048, -2.915, 0.0], [1.683, 8.744, 0.0], [0.0, 0.0, 31.897]], "elements": ["Sn", "Sn", "Sn", "Sn", "Sn", "Zr", "Zr", "Zr", "Zr", "Zr", "C", "C", "C", "C", "C", "Zr", "Zr", "Zr", "Zr", "Zr", "Sn", "Sn", "Sn", "Sn", "Sn", "Zr", "Zr", "Zr", "Zr", "Zr", "C", "C", "C", "C", "C", "Zr", "Zr", "Zr", "Zr", "Zr", "Ag", "Ag", "Ag", "Ag", "Ag", "Ag", "Ag", "Ag", "Ag", "Ag", "Ag", "Ag", "Ag", "Ag", "Ag", "Ag", "Ag", "Ag", "Ag", "Ag", "Ag", "Ag", "Ag", "Ag"], "positions_angstrom": [[5.024, 1.0, 17.829], [4.989, 6.814, 17.84], [1.685, 0.961, 17.712], [3.332, 3.863, 17.779], [1.694, 6.841, 17.744], [1.674, 4.861, 15.317], [5.035, -0.968, 15.316], [3.358, 1.943, 15.311], [5.036, 4.861, 15.317], [1.677, -0.971, 15.304], [3.354, 5.826, 14.074], [1.672, 2.915, 14.078], [5.041, 2.919, 14.078], [6.721, 5.833, 14.076], [3.358, 0.002, 14.072], [5.042, 0.977, 12.823], [3.356, -1.942, 12.82], [1.674, 0.976, 12.82], [3.356, 3.888, 12.822], [1.674, 6.804, 12.821], [1.683, 4.858, 10.399], [5.048, -0.972, 10.399], [3.366, 1.943, 10.399], [5.048, 4.858, 10.399], [1.683, -0.972, 10.399], [5.047, 0.976, 7.977], [3.364, -1.939, 7.977], [1.681, 0.976, 7.977], [3.364, 3.89, 7.977], [1.681, 6.805, 7.977], [3.364, 5.834, 6.723], [1.681, 2.919, 6.723], [5.047, 2.919, 6.723], [5.047, -2.91, 6.723], [3.364, 0.004, 6.723], [1.681, 4.862, 5.5], [5.047, -0.967, 5.5], [3.364, 1.947, 5.5], [5.047, 4.862, 5.5], [1.681, -0.967, 5.5], [2.72, 0.241, 20.163], [4.162, 2.633, 20.161], [5.542, 5.072, 20.098], [5.225, -1.192, 20.023], [1.656, 4.12, 20.145], [3.044, 6.548, 20.16], [0.758, -0.235, 22.243], [2.165, 2.172, 22.251], [3.598, 4.594, 22.251], [3.304, -1.708, 22.232], [4.709, 0.712, 22.239], [6.122, 3.148, 22.252], [2.741, 0.232, 24.36], [4.143, 2.661, 24.36], [5.546, 5.09, 24.36], [5.265, -1.226, 24.36], [1.619, 4.118, 24.36], [3.022, 6.547, 24.36], [0.778, -0.254, 26.397], [2.18, 2.175, 26.397], [3.582, 4.604, 26.397], [3.302, -1.711, 26.397], [4.704, 0.718, 26.397], [6.107, 3.146, 26.397]]}, "structure_relaxed_by_DFT": {"cell_angstrom": [[5.048, -2.915, 0.0], [1.683, 8.744, 0.0], [0.0, 0.0, 31.897]], "elements": ["Sn", "Sn", "Sn", "Sn", "Sn", "Zr", "Zr", "Zr", "Zr", "Zr", "C", "C", "C", "C", "C", "Zr", "Zr", "Zr", "Zr", "Zr", "Sn", "Sn", "Sn", "Sn", "Sn", "Zr", "Zr", "Zr", "Zr", "Zr", "C", "C", "C", "C", "C", "Zr", "Zr", "Zr", "Zr", "Zr", "Ag", "Ag", "Ag", "Ag", "Ag", "Ag", "Ag", "Ag", "Ag", "Ag", "Ag", "Ag", "Ag", "Ag", "Ag", "Ag", "Ag", "Ag", "Ag", "Ag", "Ag", "Ag", "Ag", "Ag"], "positions_angstrom": [[5.009, 0.981, 17.788], [5.004, 6.83, 17.802], [1.697, 0.965, 17.705], [3.356, 3.904, 17.755], [1.687, 6.788, 17.728], [1.68, 4.859, 15.311], [5.045, -0.966, 15.322], [3.37, 1.952, 15.307], [5.049, 4.868, 15.318], [1.685, -0.969, 15.302], [3.366, 5.831, 14.068], [1.682, 2.916, 14.068], [5.051, 2.922, 14.067], [6.732, 5.835, 14.068], [3.367, 0.006, 14.068], [5.052, 0.974, 12.812], [3.37, -1.94, 12.813], [1.684, 0.976, 12.813], [3.369, 3.89, 12.813], [1.685, 6.804, 12.812], [1.683, 4.858, 10.399], [5.048, -0.972, 10.399], [3.366, 1.943, 10.399], [5.048, 4.858, 10.399], [1.683, -0.972, 10.399], [5.047, 0.976, 7.977], [3.364, -1.939, 7.977], [1.681, 0.976, 7.977], [3.364, 3.89, 7.977], [1.681, 6.805, 7.977], [3.364, 5.834, 6.723], [1.681, 2.919, 6.723], [5.047, 2.919, 6.723], [5.047, -2.91, 6.723], [3.364, 0.004, 6.723], [1.681, 4.862, 5.5], [5.047, -0.967, 5.5], [3.364, 1.947, 5.5], [5.047, 4.862, 5.5], [1.681, -0.967, 5.5], [2.751, 0.225, 20.173], [4.154, 2.638, 20.151], [5.544, 5.069, 20.077], [5.257, -1.222, 20.039], [1.639, 4.121, 20.118], [3.046, 6.547, 20.165], [0.767, -0.244, 22.204], [2.162, 2.168, 22.207], [3.584, 4.587, 22.206], [3.321, -1.726, 22.195], [4.722, 0.712, 22.199], [6.115, 3.156, 22.208], [2.742, 0.231, 24.271], [4.145, 2.66, 24.271], [5.547, 5.089, 24.271], [5.267, -1.226, 24.271], [1.621, 4.117, 24.271], [3.023, 6.546, 24.271], [0.779, -0.255, 26.309], [2.182, 2.174, 26.309], [3.584, 4.603, 26.309], [3.303, -1.712, 26.309], [4.706, 0.717, 26.309], [6.108, 3.146, 26.309]]}, "run_times": ["search of a film's placings with PET-MAD (64 atoms): 37 s on 16 vCPUs (AMD EPYC).", "r²SCAN+rVV10 relaxation of a slab, 5 runs (24 to 64 atoms): 20 to 117 s each on 16 vCPUs (AMD EPYC, Intel Xeon)."]}